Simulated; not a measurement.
{"formula": "La2NiSb", "space_group": "Pnma", "property": "magnetic moments under pressure", "method": {"name": "r²SCAN+rVV10, from cells of slightly less and more volume with the shape and atoms relaxed, at 0 K", "program": "dft", "known_error": "In our tests of r²SCAN on three strongly magnetic metals, the net moment's fall with pressure was within 12% of the measured one in two of them, but three times too small in YFe₂, and in 29 crystals whose d ln m/d ln V was 1 or more, another meta-GGA found no magnetic order in half, and typically differed by a factor of two in the rest."}, "notes": ["The values leave out spin–orbit coupling."], "caution": "The crystal's structure or ground state is in some doubt; see the notes after the results.", "values": {"log_moment_slope_with_log_volume": 2.14, "hydrostatic_bulk_modulus_GPa": 57.4}, "structure": {"cell": {"a": 8.237, "b": 4.566, "c": 11.732}, "sites": [["La", "4c", 0.0377, 0.25, 0.1996], ["La", "4c", 0.2813, 0.25, 0.9504], ["Ni", "4c", 0.4366, 0.25, 0.5197], ["Sb", "4c", 0.1719, 0.25, 0.6572]], "relaxed_in": "r²SCAN+rVV10", "starting_structure": "a calculated one from the Open Quantum Materials Database"}, "ground_state": {"method": "r²SCAN+rVV10", "program": "dft", "energy_above_hull_meV_per_atom": 0, "magnetic_order": "antiferromagnetic"}, "notes_on_the_results": {"notes": ["With 2% less and more volume (steps of 0.02 in ln V), and the shape and atoms relaxed, in the same magnetic order, the pressure changes by +1.20 and −1.10 GPa, which is a bulk modulus of 57.4 GPa. Each 1% of volume changes a by 0.26%, b by 0.28% and c by 0.47%.", "The integral of the spin density's size, which is 0.14 μB per atom, changes by −4.57% when squeezed and by +3.99% when stretched, so d ln m/d ln V is 2.14.", "The remaining notes are on the crystal's structure and ground state.", "Only some starts reach its moments, and DFT often gives such a metal moments that the real one lacks, so this one's may not be real."]}, "run_times": {"this_property": ["r²SCAN+rVV10 relaxation in a fixed cell, 6 runs (16 atoms, 192 k-points, spin-polarised): from 2.4 min (2 steps) to 5.1 min (4 steps) on 16 vCPUs (AMD EPYC), summing to 21 min."]}}